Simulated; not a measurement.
{"formula": "La2Ga4O9", "space_group": "Pbam", "property": "band gap", "method": {"name": "HSE06, without phonons or spin–orbit coupling, but for the values that name the coupling", "program": "dft"}, "notes": ["Coordinates of k are in the reciprocal axes of the conventional cell."], "structure": {"cell": {"a": 7.746, "b": 8.692, "c": 5.875}, "sites": [["La", "4g", 0.152, 0.318, 0], ["Ga", "4e", 0, 0, 0.256], ["Ga", "4h", 0.1404, 0.6656, 0.5], ["O", "2d", 0, 0.5, 0.5], ["O", "4g", 0.1615, 0.0493, 0], ["O", "4h", 0.1449, 0.0744, 0.5], ["O", "8i", 0.1021, 0.7796, 0.24]], "relaxed_in": "r²SCAN", "starting_structure": "a calculated one from the Alexandria database"}, "values": {"band_gap_eV": 4.51, "gap_type": "indirect, but nearly direct", "valence_top_at": "zone-boundary point k = (0, 0, 0.5)", "conduction_bottom_at": "Γ", "least_direct_gap_eV": 4.53, "least_direct_gap_at": "Γ", "band_gap_with_spin_orbit_eV": 4.51}, "ground_state": {"method": "r²SCAN", "program": "dft", "energy_above_hull_meV_per_atom": 93, "band_gap_eV": 3.49, "magnetic_order": "none"}, "notes_on_the_results": {"notes": ["Spin–orbit coupling doesn't change the gap in r²SCAN on this structure, and so is taken not to change HSE06's."], "on_the_method": {"known_error": "In our tests on crystals other than halides to which it gave 4 to 6 eV, HSE06 missed 14 measured band gaps by 0.4 eV on average, nearly always too narrow, and 28 edges of absorption by as much, either way."}}, "run_times": {"this_property": ["HSE06 single point (30 atoms, 16 k-points): 23 s on 16 vCPUs (Intel Xeon).", "r²SCAN+SOC single point with band energies (30 atoms, 24 k-points, with a search for the band edges over many further k-points): 39 s on 16 vCPUs (AMD EPYC).", "Together these used 17 vCPU-minutes.", "Of these, the runs added for a study of the band edges with spin–orbit coupling (methods run: r²SCAN+SOC) used 10 vCPU-minutes.", "A calculation may also rest on runs that weren't added for it."]}}